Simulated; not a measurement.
{"formula": "Sr3Pd2Sb4", "space_group": "C2/m", "property": "electric field gradients and quadrupole couplings", "method": {"name": "r²SCAN+rVV10", "program": "our DFT code", "known_error": "In our tests on 74 crystals, 83 quadrupole couplings of various elements lay typically 10% from the measured ones, and within 25% four times in five, though small ones can be far off."}, "notes": ["The gradients are for atoms at rest. Vzz is the tensor's principal value of largest size. A coupling is the size of eQVzz/h, for the isotope's tabulated quadrupole moment Q (Stone, IAEA, INDC(NDS)-0833, 2021). A site's number counts its element's sites in the structure's order.", "Spin–orbit coupling is left out, which can move the gradients at and beside Sb. In our tests it moved some heavy elements' by next to nothing, and Bi's in Bi₂Se₃ by over half.", "The gradient at Pd is what is left of large parts that cancel. In our repeats of gradients over 0.3 × 10²¹ V/m² that passed our other checks, our DFT code's and VASP's sizes differed by over a quarter at 3 of 36 sites of Pd and 12 of 55 of Pt."], "caution": "Some of these results are doubtful; see the notes after them.", "structure": {"cell": {"a": 11.882, "b": 4.703, "c": 8.979, "beta": 103.36}, "sites": [["Sr", "2a", 0, 0, 0], ["Sr", "4i", 0.3813, 0, 0.3036], ["Pd", "4i", 0.296, 0, 0.6073], ["Sb", "4i", 0.0901, 0, 0.3938], ["Sb", "4i", 0.2909, 0, 0.912]], "relaxed_in": "r²SCAN+rVV10", "starting_structure": "a calculated one from the Alexandria database"}, "values": {"sites": {"Sr1": {"Vzz_1e21_V_per_m2": 1.21, "asymmetry": 0.63, "isotope": "87Sr", "quadrupole_coupling_size_MHz": 8.94, "highest_NQR_line_MHz": 1.44}, "Sr2": {"Vzz_1e21_V_per_m2": 0.97, "asymmetry": 0.57, "isotope": "87Sr", "quadrupole_coupling_size_MHz": 7.12, "highest_NQR_line_MHz": 1.15}, "Pd": {"Vzz_1e21_V_per_m2": 3.52, "asymmetry": 0.27, "isotope": "105Pd", "quadrupole_coupling_size_MHz": 56.1, "highest_NQR_line_MHz": 16.6}, "Sb1": {"Vzz_1e21_V_per_m2": 25.2, "asymmetry": 0.47, "Vzz_axis": "at 66° to its shortest bond (to Pd)", "isotope": "121Sb", "quadrupole_coupling_size_MHz": 331, "highest_NQR_line_MHz": 95.5}, "Sb2": {"Vzz_1e21_V_per_m2": -38.7, "asymmetry": 0.09, "Vzz_axis": "at 63° to its shortest bond (to Pd)", "isotope": "121Sb", "quadrupole_coupling_size_MHz": 508, "highest_NQR_line_MHz": 152}}}, "ground_state": {"method": "r²SCAN+rVV10", "program": "our DFT code", "energy_above_hull_meV_per_atom": 56, "magnetic_order": "none"}, "notes_on_the_results": {"notes": ["By Löwdin's projections, Sb1's p orbital along the axis of Vzz holds 1.02 electrons, and the two across it 1.28 each on average; Sb2's p orbital along the axis of Vzz holds 1.42 electrons, and the two across it 1.04 each on average. These counts move charge from anions to cations, so they compare only between sites with like neighbours, and to about 0.03 electron. In our tests such counts followed large changes of a gradient, but not always those of about 10%.", "At Sr1, Sr2 and Pd, a coarser mesh of k-points may change the gradient by up to a quarter, or by 0.04 × 10²¹ V/m² where it is small.", "The remaining notes are on the crystal's structure and ground state.", "Another structure of this formula, one from Alexandria in space group C2/m too but with its atoms arranged differently, lies 20 meV per atom below the crystal."]}, "run_times": {"this_property": ["Our DFT code, r²SCAN+rVV10 single point with electric field gradients, 2 runs (9 atoms): 20 s (810 k-points) and 34 s (1,728 k-points) on 16 vCPUs (AMD EPYC).", "Our DFT code, r²SCAN+rVV10 single point (9 atoms, 432 k-points): 20 s on 16 vCPUs (AMD EPYC).", "Together these used 20 vCPU-minutes."]}}